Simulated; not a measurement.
{"formula": "CrSiTe3", "space_group": "R-3", "property": "band gap", "method": {"name": "HSE06, without phonons or spin–orbit coupling, but for the values that name the coupling", "program": "dft", "known_error": "In our tests on 44 magnetic insulators of 3d metals, HSE06 missed the measured gap, mostly an edge of absorption, by 0.7 eV on average, and was usually too wide."}, "notes": ["The least direct gap is taken within one spin.", "HSE06's band edges were sought on its k-mesh, at points where the ground state's bands lie at or near their edges, and where its own levels pointed to a narrower gap. So a place that symmetry doesn't fix is usually taken from those bands, and is only rough.", "HSE06 can open a false gap in a magnetic chalcogenide, pnictide or intermetallic compound of V, Cr, Fe, Co or Ni that is really a metal, or make a real gap far too wide: in one of our tests three times the measured one.", "That is with the moments along c, and is only an estimate, since a magnet's band edges may be other states in the two methods.", "Coordinates of k are in the reciprocal axes of the conventional cell.", "The remaining notes are on the crystal's structure and ground state.", "r²SCAN+rVV10 can choose the wrong magnetic order, or give one to a crystal that really has none."], "structure": {"cell": {"a": 6.81, "c": 20.848}, "sites": [["Cr", "6c", 0, 0, 0.166], ["Si", "6c", 0, 0, 0.4455], ["Te", "18f", 0.0023, 0.3612, 0.4174]], "relaxed_in": "r²SCAN+rVV10", "starting_structure": "a calculated one from the Materials Project"}, "values": {"band_gap_eV": 0.92, "gap_type": "indirect", "valence_top_at": "Γ", "conduction_bottom_at": "near k = (0.17, 0.23, 1.32)", "least_direct_gap_eV": 1.28, "least_direct_gap_at": "zone-boundary point k = (0, 0, 1.5)", "band_gap_with_spin_orbit_eV": 0.68}, "measured": ["Measured: band gap 0.4 eV (layered rhombohedral R-3, single crystal, 300 K, UV-visible absorption).", "Measured: smallest direct gap 1.2 eV."], "ground_state": {"method": "r²SCAN+rVV10", "program": "dft", "energy_above_hull_meV_per_atom": 0, "band_gap_eV": 0.66, "band_gap_with_spin_orbit_eV": 0.42, "magnetic_order": "ferromagnetic"}, "notes_on_the_results": {"notes": ["Both edges belong to the majority spin.", "The gap with spin–orbit coupling is HSE06's, less the 0.24 eV that the coupling takes from the gap in r²SCAN+rVV10 on this structure."]}, "run_times": {"this_property": ["HSE06 single point with band energies, 2 runs (10 atoms, 25 k-points, bands at 5 k-points, spin-polarised): 74 to 92 s each on 16 vCPUs (AMD EPYC).", "PBEsol+U single point, 6 runs (10 atoms, 16 k-points, spin-polarised): 6 to 22 s each on 4 vCPUs, summing to 87 s.", "PBEsol+U search for the lowest filling of the orbitals (10 atoms, 16 k-points, spin-polarised, light settings): 2.1 min on 4 vCPUs (Intel Xeon).", "Together these used 59 vCPU-minutes."]}}